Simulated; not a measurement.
{"formula": "MgCdPu2O8", "space_group": "Cmmm", "property": "effective masses", "method": {"name": "r²SCAN without spin–orbit coupling or phonons, as the bare bands' conductivity masses, averaged over each edge's carriers at 300 K", "program": "The DFT code and BoltzTraP2 26.3.1"}, "notes": ["A carrier's mass is the harmonic mean over directions.", "The distance to the next band is the least at one k-point, among the states within 0.1 eV of the edge.", "The masses are averaged over magnetic domains.", "The moments are held in their order, which a real crystal may have lost at 300 K. Another order, even of nearly the same energy, can halve or double a heavy mass.", "Values are capped at 50 mₑ. A heavier mass is only rough, and the interpolation's noise can make it far too light.", "In reality an actinide's 5f bands are much changed by spin–orbit coupling and by correlation, which are left out, so the figures for any edge that is made of them are only a rough guide.", "The remaining notes are on the crystal's structure and ground state.", "A partly filled 5f shell has several states in r²SCAN, and a calculation can end in one that is up to 0.1 eV per atom above the lowest, with another gap and another ranking of the magnetic orders.", "r²SCAN puts the filled 5f levels of plutonium too high and the empty ones too low, so the real gap may be much wider than r²SCAN's, as it was by 1.5 to 2 eV in our tests of three dioxides.", "r²SCAN can choose the wrong magnetic order, or give one to a crystal that really has none."], "caution": "Some of these results are doubtful; see the notes after them.", "values": {"electron_mass_mₑ": 4.9, "electron_masses_by_direction_mₑ": {"along c": 1.7, "along b": "over 50", "along a": "over 50"}, "electron_density_of_states_mass_mₑ": 14, "effective_density_of_conduction_states_at_300_K_per_cm3": 1.3e+21, "distance_to_the_next_conduction_band_of_its_spin_eV": 0.04, "hole_mass_mₑ": 3.8, "hole_masses_by_direction_mₑ": {"along c": 1.4, "along b": 23, "along a": 24}, "hole_density_of_states_mass_mₑ": 8.1, "effective_density_of_valence_states_at_300_K_per_cm3": 5.8e+20, "distance_to_the_next_valence_band_of_its_spin_eV": 0.13}, "structure": {"cell": {"a": 6.617, "b": 6.833, "c": 6.943}, "sites": [["Mg", "2a", 0, 0, 0], ["Cd", "2d", 0, 0, 0.5], ["Pu", "4l", 0, 0.5, 0.2448], ["O", "4i", 0, 0.3057, 0], ["O", "4j", 0, 0.3163, 0.5], ["O", "8o", 0.2124, 0, 0.2344]], "relaxed_in": "r²SCAN", "starting_structure": "a calculated one from the Alexandria database"}, "ground_state": {"method": "r²SCAN", "program": "dft", "energy_above_hull_meV_per_atom": 13, "magnetic_order": "antiferromagnetic"}, "notes_on_the_results": {"notes": ["Electrons: 1.67 mₑ along c, 210 along b and 220 along a, with a harmonic mean of 4.94. Their density-of-states mass, with all bands and valleys, is 13.8 mₑ. At the edge's own wavevector, the next band of its spin lies 0.04 eV higher. Among the states within 0.1 eV of the edge, that vertical distance is no smaller.", "The gap of these bands, 0.66 eV, is well under HSE06's, 2.42, so their edges may be other states than the real ones, or have other shapes.", "The magnetic cell is twice as large as the crystal's primitive cell. That folds the bands, so the next band can be the same one, brought from another wavevector.", "The remaining notes are on the crystal's structure and ground state.", "The ground state's moments on plutonium are the spins alone, without the orbital moments that spin–orbit coupling brings. The real moments on plutonium, and their order, may be quite different, or they may vanish.", "In its magnetic order, a distortion strains the crystal by up to 0.5% and shifts atoms by up to 0.05 Å, which is averaged out in the structure that is given."], "on_the_method": {"known_error": "We have no test on magnets or on bands as narrow as its electrons' and holes', whose masses depend strongly on the functional, and whose real carriers often hop as small polarons."}}, "run_times": {"this_property": ["r²SCAN single point with band energies, 6 runs (24 atoms, 120 k-points, spin-polarised): from 24 s (bands at 2 k-points) to 75 s (bands at 320 k-points) on 16 vCPUs, summing to 6.3 min.", "BoltzTraP2, band interpolation and Boltzmann transport (24 atoms, 12 bands, 578 irreducible k-points): 7 s on 4 vCPUs (Intel Xeon).", "Together these used 1.7 vCPU-hours."]}}